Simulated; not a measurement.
{"formula": "NiPd3Ga", "space_group": "C2/m", "property": "orbital make-up of the electronic states", "method": {"name": "r²SCAN, with Löwdin's projections of the states", "program": "our DFT code", "known_error": "In our tests on 61 crystals, our DFT code and VASP agreed within 0.05 eV on a centre and 1 point on a share nine times in ten, but another choice of orbitals often changes a share by 10 to 60% of itself, and typically moves a centre by 0.1 eV, or by 0.3 for an early metal's d and 0.7 for a metal's p."}, "notes": ["Our DFT code projects the states on free atoms' orbitals, made orthogonal by Löwdin's method, and our own script averages over energy, so counts and shares are approximate.", "A shell's centre is the mean energy of the middle 80% of its filled states, over all its element's atoms, and its marks are the means around their 10% and 90% points. Its count includes its share of the bonds, so a formally empty shell has one too.", "Energies are from the Fermi level, and states are counted down to −12 eV, or −17 for Ga 4s and Ga 4p. A shell may have gaps between its marks, so its centre is a mean and needn't be a level. Weight in a distant band can pull a mark far out, and the centre too.", "Densities of states are of both spins, and are converged to about 5%, except beside narrow peaks and in dips. Those at the Fermi level are averaged over about 0.1 eV, so beside a steep edge they take in its tail.", "The rest of the states lies in shells that aren't named, such as most elements' outer s, or in no orbital, as between the atoms. Most metals' empty p shells aren't projected on, so their neighbours' counts and shares take in part of that weight.", "The remaining notes are on the crystal's structure and ground state.", "r²SCAN can give a metal moments that are too large, or that the real one lacks, and can choose the wrong order."], "caution": "The crystal's structure or ground state is in some doubt; see the notes after the results.", "structure": {"cell": {"a": 14.655, "b": 2.818, "c": 6.932, "beta": 103.69}, "sites": [["Ni", "4i", 0.2157, 0, 0.3594], ["Pd", "4i", 0.1971, 0, 0.8441], ["Pd", "4i", 0.4021, 0, 0.9118], ["Pd", "4i", 0.4036, 0, 0.4928], ["Ga", "4i", 0.0189, 0, 0.7606]], "relaxed_in": "r²SCAN", "starting_structure": "a calculated one from the Alexandria database"}, "values": {"filled_shells": {"Ni 3d": {"electrons_per_atom": 8.7, "centre_eV": -2.14, "lower_mark_eV": -4.2, "upper_mark_eV": -0.7}, "Pd 4d": {"electrons_per_atom": 9.3, "centre_eV": -3.09, "lower_mark_eV": -5.0, "upper_mark_eV": -1.1}, "Ga 4s": {"electrons_per_atom": 1.1, "centre_eV": -7.4, "lower_mark_eV": -9.6, "upper_mark_eV": -2.2}, "Ga 4p": {"electrons_per_atom": 2.1, "centre_eV": -4.19, "lower_mark_eV": -7.6, "upper_mark_eV": -0.9}}, "states_at_the_fermi_level_per_eV_per_atom": 0.55, "mean_states_per_eV_per_atom_in_ranges_from_the_fermi_level": {"−1.5 to 0 eV": 1.1, "−0.3 to 0 eV": 0.54, "0 to 0.3 eV": 0.55, "0 to 1.5 eV": 0.43}, "shares_at_the_fermi_level_percent": {"Pd 4d": 37, "Ni 3d": 37, "Ga 4p": 11, "Ga 4s": 2, "the rest": 13}, "states_at_the_fermi_level_per_eV_per_atom_of_its_element": {"Ni 3d": 1.01, "Pd 4d": 0.34, "Ga 4s": 0.064, "Ga 4p": 0.3}}, "ground_state": {"method": "r²SCAN", "program": "our DFT code", "energy_above_hull_meV_per_atom": 85, "magnetic_order": "ferromagnetic", "kind_of_order_is_decided_in_this_method": false}, "notes_on_the_results": {"notes": ["Within 1.5 eV of the Fermi level the density of states, per eV and atom and averaged over about 0.1 eV, is highest (1.72) at the lower end of that range. Within 1.5 eV of the Fermi level it is lowest (0.28) at the upper end of that range.", "The remaining notes are on the crystal's structure and ground state.", "The magnetic order is undecided, since the lowest states are too close to rank with confidence."]}, "run_times": {"this_property": ["Our DFT code, r²SCAN single point with density of states (10 atoms, 648 k-points, 27×27×27 k-mesh for the density of states, spin-polarised): 29 min on 16 vCPUs (Intel Xeon)."]}}